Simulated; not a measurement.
{"formula": "RbKSn2As2", "space_group": "P3m1", "property": "Mössbauer parameters", "of": {"nucleus": "119Sn"}, "method": {"name": "r²SCAN+rVV10", "program": "dft", "known_error": "In our tests its isomer shifts missed 27 measured ones by 0.12 mm/s on average, and its splittings were typically a quarter off, and too large for tin(II)."}, "notes": ["The parameters are for atoms at rest. Velocities are for the γ ray of 23.87 keV. The splitting has the sign of eQVzz, for the excited level's tabulated quadrupole moment Q of −132 mb (Stone, IAEA, INDC(NDS)-0833, 2021). A site's number counts its element's sites in the structure's order.", "The isomer shift is against CaSnO₃ or SnO₂, from the density at the nucleus by a straight line that is fitted to the measured shifts of 27 sites. How well it ranks similar crystals hasn't been tested.", "Spin–orbit coupling is left out, which can move the gradients at and beside Sn. In our tests it moved some heavy elements' by next to nothing, and Bi's in Bi₂Se₃ by over half."], "caution": "The crystal's structure or ground state is in some doubt; see the notes after the results.", "values": {"sites": {"Sn1": {"isomer_shift_mm_per_s": 2.38, "quadrupole_splitting_mm_per_s": 1.4, "Vzz_1e21_V_per_m2": -16.8, "asymmetry": 0, "Vzz_axis": "along c"}, "Sn2": {"isomer_shift_mm_per_s": 2.37, "quadrupole_splitting_mm_per_s": 1.38, "Vzz_1e21_V_per_m2": -16.7, "asymmetry": 0, "Vzz_axis": "along c"}}, "mean_isomer_shift_mm_per_s": 2.37}, "structure": {"cell": {"a": 4.133, "c": 12.972}, "sites": [["Rb", "1a", 0, 0, 0], ["K", "1b", "1/3", "2/3", 0.5003], ["Sn", "1c", "2/3", "1/3", 0.2255], ["Sn", "1c", "2/3", "1/3", 0.7127], ["As", "1a", 0, 0, 0.3268], ["As", "1b", "1/3", "2/3", 0.8137]], "relaxed_in": "r²SCAN+rVV10", "starting_structure": "a calculated one from the Open Quantum Materials Database"}, "ground_state": {"method": "r²SCAN+rVV10", "program": "dft", "energy_above_hull_meV_per_atom": 0, "magnetic_order": "none"}, "notes_on_the_results": {"notes": ["By Löwdin's projections, Sn1's valence shell holds 1.60 s and 2.46 p electrons, of which the p orbital along the axis of Vzz holds 1.07 electrons, and the two across it 0.70 each on average; Sn2's valence shell holds 1.60 s and 2.47 p electrons, of which the p orbital along the axis of Vzz holds 1.07 electrons, and the two across it 0.70 each on average. These counts move charge from anions to cations, so they compare only between sites with like neighbours, and to about 0.03 electron. In our tests such counts followed large changes of a gradient, but not always those of about 10%. In a few test crystals an s electron was worth about +3.6 mm/s of shift, and a p electron −0.4.", "The remaining notes are on the crystal's structure and ground state.", "At its size, the gap in r²SCAN+rVV10 is typically 20 to 40% too narrow, by our tests, and can be under half the real one."]}, "run_times": {"this_property": ["r²SCAN+rVV10 single point with electric field gradients (6 atoms, 225 k-points): 29 s on 4 vCPUs (Intel Xeon).", "r²SCAN+rVV10 single point (6 atoms, 225 k-points): 30 s on 4 vCPUs (Intel Xeon).", "Together these used 3.9 vCPU-minutes."]}}